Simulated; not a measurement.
{"formula": "La2Rh7", "space_group": "R-3m", "property": "Bader charges", "method": {"name": "r²SCAN, with Bader's analysis of the density", "program": "our DFT code", "known_error": "In our tests on over 100 crystals, our DFT code's and VASP's mean charges of an element differed by 0.01 e in the median, and by about 0.3 e at most, in perchlorates, where our DFT code's match a calculation with all the electrons."}, "notes": ["Sites are numbered by element in the order of the structure's list, and are given only where an element's atoms differ by 0.05 e or more.", "A Bader charge is not an oxidation state: in a salt it's usually smaller, and in an alloy it also counts how the atoms share the space.", "Our own script averages the atoms' charges, and gives any maximum of the density on a bond between two like atoms of a non-metal or metalloid to those atoms.", "Electrons between the atoms, as in an electride, count as an atom's unless the density has a maximum there."], "structure": {"cell": {"a": 5.301, "c": 39.525}, "sites": [["La", "6c", 0, 0, 0.3534], ["La", "6c", 0, 0, 0.4497], ["Rh", "3a", 0, 0, 0], ["Rh", "6c", 0, 0, 0.1116], ["Rh", "6c", 0, 0, 0.2219], ["Rh", "9d", 0.5, 0, 0.5], ["Rh", "18h", 0.1668, 0.8332, 0.7243]], "relaxed_in": "r²SCAN", "starting_structure": "a calculated one from the Materials Project"}, "values": {"mean_charges_e": {"La": 1.51, "Rh": -0.43}, "charges_of_unlike_sites_e": {"La1": 1.42, "La2": 1.59, "Rh1": -0.67, "Rh2": -0.3, "Rh3": -0.33, "Rh4": -0.38, "Rh5": -0.49}, "mean_basin_volumes_Å3": {"La": 19.8, "Rh": 17.3}}, "ground_state": {"method": "r²SCAN", "program": "our DFT code", "energy_above_hull_meV_per_atom": 10, "magnetic_order": "none"}, "run_times": {"this_property": ["Our DFT code, r²SCAN single point with Bader charges (18 atoms, 392 k-points): 18 s on 16 vCPUs (AMD EPYC)."]}}